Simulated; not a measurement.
{"formula": "ZnSe", "space_group": "R3m", "property": "dielectric response", "method": {"name": "r²SCAN perturbation theory, at 0 K", "program": "dft", "known_error": "In our tests against measurements, in r²SCAN, electronic permittivities of main-group and closed-shell compounds were typically 4% too high (65 crystals), and static ones under 20 were 4% off (85, mostly measured at room temperature)."}, "notes": ["The indices and the reflectance, at normal incidence, hold well below the gap and above the vibrations, and the polarisability is by Clausius and Mossotti's relation. A single permittivity is a mean over directions, and the single index and the reflectance follow from the mean electronic permittivity. The principal indices are listed lowest first, and the birefringence is their spread.", "Tensors have x along a and y in the plane of a and b, and a Born tensor is that of the atom at its site's listed position, with a row for each direction of the field. An element's sites are numbered in the structure's order.", "The listed frequencies are harmonic, at Γ and transverse, with each degenerate set given once. Stability away from Γ wasn't calculated.", "The static permittivity is for a cell that keeps its shape, so it leaves out any part from a piezoelectric strain.", "The remaining notes are on the crystal's structure and ground state.", "The gap in r²SCAN is typically 20 to 30% too narrow, by our tests."], "caution": "Some of these results are doubtful; see the notes after them.", "structure": {"cell": {"a": 4.004, "c": 58.965}, "sites": [["Zn", "3a", 0, 0, 0], ["Zn", "3a", 0, 0, 0.1112], ["Zn", "3a", 0, 0, 0.2224], ["Zn", "3a", 0, 0, 0.3889], ["Zn", "3a", 0, 0, 0.6112], ["Zn", "3a", 0, 0, 0.8334], ["Se", "3a", 0, 0, 0.0416], ["Se", "3a", 0, 0, 0.1528], ["Se", "3a", 0, 0, 0.264], ["Se", "3a", 0, 0, 0.4306], ["Se", "3a", 0, 0, 0.6528], ["Se", "3a", 0, 0, 0.8751]], "relaxed_in": "r²SCAN", "starting_structure": "a calculated one from the Alexandria database"}, "values": {"static_permittivity": 9.4, "electronic_permittivity": 6.37, "ionic_permittivity": 3.03, "refractive_index": 2.52, "principal_refractive_indices": [2.522, 2.522, 2.528], "birefringence": 0.006, "reflectance_below_the_gap": 0.187, "electronic_polarisability_Å3_per_formula_unit": 6.97, "static_permittivity_tensor": [[9.34, 0, 0], [0, 9.34, 0], [0, 0, 9.51]], "electronic_permittivity_tensor": [[6.36, 0, 0], [0, 6.36, 0], [0, 0, 6.39]], "born_charges_e": [{"site": "Zn1", "mean": 2.06}, {"site": "Zn2", "mean": 2.04, "tensor": [[2.01, 0, 0], [0, 2.01, 0], [0, 0, 2.09]]}, {"site": "Zn3", "mean": 2.03, "tensor": [[2.01, 0, 0], [0, 2.01, 0], [0, 0, 2.08]]}, {"site": "Zn4", "mean": 2.05, "tensor": [[2.03, 0, 0], [0, 2.03, 0], [0, 0, 2.07]]}, {"site": "Zn5", "mean": 2.05}, {"site": "Zn6", "mean": 2.05, "tensor": [[2.03, 0, 0], [0, 2.03, 0], [0, 0, 2.07]]}, {"site": "Se1", "mean": -2.05, "tensor": [[-2.03, 0, 0], [0, -2.03, 0], [0, 0, -2.07]]}, {"site": "Se2", "mean": -2.04, "tensor": [[-2.02, 0, 0], [0, -2.02, 0], [0, 0, -2.07]]}, {"site": "Se3", "mean": -2.04}, {"site": "Se4", "mean": -2.05, "tensor": [[-2.03, 0, 0], [0, -2.03, 0], [0, 0, -2.09]]}, {"site": "Se5", "mean": -2.05}, {"site": "Se6", "mean": -2.05, "tensor": [[-2.03, 0, 0], [0, -2.03, 0], [0, 0, -2.09]]}], "infrared_active_frequencies_cm-1": [33, 34, 51, 51, 55, 79, 79, 142, 143, 173, 202, 203, 204, 205, 205, 205, 206, 213, 228, 228, 243, 243], "permittivity_that_each_adds": [0.0, 0.0, 0.0, 0.0, 0.0, 0.0, 0.0, 0.0, 0.0, 0.0, 0.0, 0.11, 1.03, 1.32, 0.02, 0.52, 0.02, 0.01, 0.0, 0.0, 0.0, 0.0], "other_optical_frequencies_cm-1": [], "highest_polar_longitudinal_frequency_cm-1": 249}, "measured": ["Measured on ZnSe (zincblende, F-43m): electronic permittivity 6.1.", "Measured on ZnSe (F-43m): electronic permittivity 6.2.", "Measured on ZnSe (phase not stated): electronic permittivity 5.9 (optical dielectric constant).", "Measured on ZnSe (zincblende, F-43m): highest zone-centre phonon 207 cm⁻¹ (Raman scattering).", "Measured on ZnSe (zinc blende, F-43m): highest zone-centre phonon 205 cm⁻¹ (powder, 300 K, Raman scattering).", "Measured on ZnSe (F-43m): refractive index 2.4 (mean value).", "Measured on ZnSe (phase not stated): refractive index 2.39 (single crystal, at 10600 nm, cubic).", "Measured on ZnSe (zincblende, F-43m): refractive index 2.66 (wavelength within 546-633 nm).", "Measured on ZnSe (zincblende, F-43m): static permittivity 9.2.", "Measured on ZnSe (F-43m): static permittivity 8.66.", "Measured on ZnSe (F-43m): static permittivity 9.1 (unclamped).", "Measured on ZnSe (F-43m): zone-centre LO phonon 253 cm⁻¹ (Raman scattering).", "Measured on ZnSe (zincblende, F-43m): zone-centre LO phonon 250 cm⁻¹ (298 K).", "Measured on ZnSe (cubic, F-43m): zone-centre LO phonon 253 cm⁻¹ (298 K, Raman scattering)."], "ground_state": {"method": "r²SCAN", "program": "dft", "energy_above_hull_meV_per_atom": 0, "magnetic_order": "none"}, "notes_on_the_results": {"notes": ["The k-mesh may be coarse for the vibrations. It wasn't refined further, since a small error in their forces would change the static permittivity by under 4%.", "Of the 3.03 that the ions add to the mean permittivity, 1.32 comes from the vibration at 205 cm⁻¹ (kinetic energy 54% Zn and 46% Se), 1.03 from that at 204 cm⁻¹ (55% Zn and 45% Se) and 0.52 from that at 205 cm⁻¹ (52% Zn and 48% Se). The lowest vibration that adds 0.1 or more is at 203 cm⁻¹ (50% Zn and 50% Se), and adds 0.11. The polar vibrations' mean frequency, weighted by what each adds and taken over inverse squares, is 204 cm⁻¹.", "The lowest optical vibration's kinetic energy is 53% Se and 47% Zn, and the highest one's 53% Zn and 47% Se."]}, "run_times": {"this_property": ["r²SCAN DFPT Γ-point phonons, permittivity and Born charges with their ground state (12 atoms, 64 k-points, 432-point k-mesh for the density and further k-points of its own for the field's response): 1.7 min on 16 vCPUs (AMD EPYC)."]}}